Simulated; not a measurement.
{"fragment": "Ru(Me-amd)2(CO)2", "formula": "RuC10H18N4O2", "abbreviations": {"Me-amd": "N,N'-dimethylacetamidinate, C4H9N2"}, "face": "RuAl(110)", "about": "Part of a network of reactions for the thermal atomic layer deposition of RuAl on itself. The slab was cut from the crystal at rev-vdW-DF2's lattice (a = 2.993 Å), and is 6.3 Å thick, with its lowest 50% of atoms held and Al and Ru outermost. In rev-vdW-DF2 its surface energy is 42% above that of the lowest face that was tried, (100), at chemical potentials midway between those of the film's equilibria with its two neighbouring solids. In rev-vdW-DF2's tests of this slab with Cl, CO and an adatom, a finer k-mesh than the energies' moved an energy of adsorption by up to 0.007 eV (0.4%), a wider cell (where the site was the same) by 0.01 eV (0.6%), and more held layers by 0.05 eV (2.7%), where the percentages are of those energies' mean size. The clean slab has no moment in rev-vdW-DF2, but r²SCAN+rVV10 has a magnetic state that is 1 meV an atom lower, which isn't used.", "method": "Plane-wave PAW DFT. rev-vdW-DF2 made the structures and vibrations, from starts that learned potentials proposed, and r²SCAN+rVV10, optB88-vdW and RPBE are single points on those structures. optB88-vdW is close kin to rev-vdW-DF2, so their agreement shows little, and RPBE has no dispersion, so it binds large fragments too weakly. A star marks what is adsorbed. Each fragment is alone in its cell on a clean face, where a film that grows is crowded and rough. Energies are electronic, with no zero-point energy unless they say so. The slab is Al56Ru56, with its lowest 56 atoms held, in a cell of 1.77 nm² by 25 Å, with a dipole correction. Its k-mesh is 2×2 shifted for structures and 3×3 shifted for energies, which are extrapolated from a Gaussian smearing of 0.2 eV. Each energy had a search for lower electronic states. rev-vdW-DF2's also tested for a magnet, and the other methods have spin only where it found one. Free molecules and solids were relaxed in rev-vdW-DF2 too, in cells and meshes of their own, and each method has one cutoff for them and the slab. Atoms count as bonded within 1.22 times the sum of their covalent radii plus 0.1 Å, and hollows of different stacking aren't told apart. Wavenumbers are with the slab held still, so by the reduced mass the stretch of a bond to one of its atoms is too low, by up to about half where that atom is much the lighter.", "search": "The learned potential PET-MAD relaxed 112 starts, which were made by bringing the free molecule down onto the face, so a form that lies behind a barrier isn't among them. It then tried 96 changes to the lowest. Another learned potential relaxed 144 more starts. DFT relaxed 4 of the proposed structures.", "known_errors": ["Against 9 binding energies of H, O and small molecules on Ru, Rh and Ir, derived from measurements, the mean absolute error was 0.33 eV (29% of the mean size) in rev-vdW-DF2, 0.49 (43%) in r²SCAN+rVV10, 0.33 (29%) in optB88-vdW and 0.29 (25%) in RPBE. In rev-vdW-DF2, all of them were too strong. RPBE's error is mostly that of NH₃ and two alkanes, which it binds too weakly or not at all. In rev-vdW-DF2, 7 differences between them of over 0.2 eV (0.61 on average) were 25% off, and 100% had the right sign. So rev-vdW-DF2 missed our pass mark (0.2 eV and 25%, with differences under 50% off and 85% right in sign). Trends between faces are barely tested. No measured case had a halogen, a precursor or a large ligand, or was on Mo or a compound.", "In all 26 whole reactions that were checked against tabulated enthalpies (of metal halides, carbonyls and RuO₄), all four methods put the way from the gaseous precursor to the film too far uphill, by a mean 1.6 to 1.9 eV a molecule (47% to 57% of the mean size). Their spread doesn't show this error, and how it's shared among the steps is unknown.", "A random 75 early fragments were searched again, about three times as hard and from another seed. In rev-vdW-DF2 that found a state over 0.1 eV lower (3% of a mean formation energy) in 6 of them, by at most 0.8 eV. The larger ones among them had had about 50 to 65 starts on PET-MAD, where later ones have 112."], "adsorption_energy_eV": {"reaction": "Ru(Me-amd)2(CO)2(g) → Ru(Me-amd)2(CO)2*", "rev-vdW-DF2": -4.29, "r²SCAN+rVV10": -4.88, "optB88-vdW": -4.15, "RPBE": -0.65, "range": "4.23 eV, 121% of their mean size (0.73 eV without RPBE)", "signs": "agree"}, "formation_energy_eV": {"reaction": "Ru(solid) + 10 CH4(g) + 4 NH3(g) + 2 H2O(g) → Ru(Me-amd)2(CO)2* + 19 H2(g)", "rev-vdW-DF2": 8.85, "r²SCAN+rVV10": 10.04, "optB88-vdW": 8.53, "RPBE": 14.6, "range": "6.07 eV, 58% of their mean size (1.51 eV without RPBE)", "signs": "agree"}, "desorption": {"about": "Whole, by detailed balance with an ideal gas, assuming that every collision sticks with no barrier, on 15 sites a nm². It may react sooner. The adsorbate's atoms vibrate harmonically on a rigid slab, with imaginary modes and those under 50 cm⁻¹ raised to that, which understates the entropy of what is loosely bound.", "°C": [200, 300, 400], "rev-vdW-DF2_zero_point_change_on_adsorbing_eV": 0.04, "free_energy_of_adsorption_at_10_Pa_eV": {"rev-vdW-DF2": [-2.22, -1.78, -1.34], "r²SCAN+rVV10": [-2.81, -2.37, -1.93], "optB88-vdW": [-2.08, -1.64, -1.2]}, "log10_rate_constant_per_s": {"rev-vdW-DF2": [-20.0, -12.0, -6.5], "r²SCAN+rVV10": [-26.3, -17.2, -10.9], "optB88-vdW": [-18.5, -10.8, -5.4], "range": [7.8, 6.4, 5.5]}, "unbound_at_this_structure_or_too_weakly_bound_for_a_rate_in": ["RPBE"]}, "in_rev-vdW-DF2": {"bonded": "Ru to 2 Al and 2 Ru; N to 1 Ru (×3); N to 1 Al; C to 1 Ru; C to 1 Al and 2 Ru; O to 1 Ru", "bonds_to_the_slab_Å": {"Ru1–Al(s)": [2.57, 2.78], "Ru1–Ru(s)": [2.85, 3.08], "N6–Ru(s)": [2.13], "N12–Al(s)": [2.03], "N21–Ru(s)": [2.1], "C22–Ru(s)": [2.17], "N27–Ru(s)": [2.19], "C34–Ru(s)": [1.98, 2.38], "C34–Al(s)": [2.47], "O35–Ru(s)": [2.24]}, "own_bonds_Å": {"C2–N6": 1.47, "N6–C7": 1.31, "C7–C8": 1.51, "Ru1–N12": 2.22, "C7–N12": 1.4, "N12–C13": 1.48, "Ru1–N21": 2.14, "C17–N21": 1.47, "N21–C22": 1.46, "C22–C23": 1.51, "Ru1–N27": 2.2, "C22–N27": 1.41, "N27–C28": 1.47, "Ru1–C32": 1.88, "C32–O33": 1.17, "Ru1–C34": 2.13, "C34–O35": 1.25}, "bader_charge_e": -1.75, "bader_charges_e": {"Ru1": 0.53, "C2": 0.29, "N6": -1.1, "C7": 0.95, "C8": 0.01, "N12": -1.23, "C13": 0.26, "C17": 0.31, "N21": -0.96, "C22": 0.54, "C23": 0.03, "N27": -1.05, "C28": 0.3, "C32": 0.87, "O33": -1.13, "C34": 0.36, "O35": -1.1}, "work_function_eV": {"clean": 4.91, "with_it": 4.07}, "d_band_centre_of_the_bonded_atoms_when_clean_eV": -0.83, "largest_move_of_a_slab_atom_Å": 0.25, "wavenumbers_cm-1": "56 66 76 87 108 116 134 144 149 154 165 174 180 194 207 215 228 255 257 265 272 278 286 297 310 318 324 348 350 369 377 387 394 419 425 458 473 500 510 533 552 563 579 600 620 727 788 875 934 986 1001 1008 1009 1056 1063 1074 1078 1082 1088 1097 1097 1112 1124 1185 1253 1275 1333 1348 1351 1376 1378 1389 1391 1407 1410 1412 1419 1423 1430 1434 1439 1444 1450 1454 1458 1540 1922 2611 2885 2900 2919 2925 2927 2942 2949 2979 2982 2991 3001 3005 3028 3031 3045 3078 3092", "poses_and_their_eV_above_it_on_the_structures_mesh": [["Ru to 2 Al and 2 Ru; N to 1 Ru (×3); N to 1 Al; C to 1 Ru; C to 1 Al and 2 Ru; O to 1 Ru", 0.0], ["Ru to 2 Al and 2 Ru; N to 1 Ru (×2); N to 1 Al; C to 1 Ru (×2); N to 1 Al and 1 Ru", 0.13], ["Ru to 2 Al and 1 Ru; N to 1 Ru (×4); C to 1 Ru", 0.51]], "structure_Å": "Ru1 0.00 0.00 2.13; C2 4.95 0.20 2.98; H3 4.80 0.20 4.07; H4 5.78 0.89 2.73; H5 5.27 -0.80 2.66; N6 3.77 0.61 2.21; C7 2.74 1.07 2.87; C8 2.71 1.19 4.38; H9 3.49 1.88 4.74; H10 2.88 0.22 4.86; H11 1.75 1.57 4.73; N12 1.61 1.52 2.16; C13 1.21 2.86 2.64; H14 0.56 2.85 3.53; H15 2.09 3.49 2.84; H16 0.56 3.33 1.85; C17 2.19 -2.21 2.99; H18 3.01 -1.51 2.86; H19 1.87 -2.21 4.05; H20 2.58 -3.22 2.74; N21 1.09 -1.83 2.10; C22 -0.08 -2.70 2.15; C23 -0.10 -3.83 3.16; H24 -0.07 -3.44 4.19; H25 -1.02 -4.42 3.04; H26 0.75 -4.50 3.01; N27 -1.19 -1.85 2.02; C28 -2.34 -2.05 2.93; H29 -2.73 -3.07 2.85; H30 -2.03 -1.84 3.97; H31 -3.13 -1.34 2.66; C32 -0.47 0.33 3.92; O33 -0.78 0.56 5.02; C34 -1.80 1.02 1.60; O35 -2.90 0.85 2.16; Al(s) 1.51 1.24 0.15; Al(s) -1.04 -0.53 -0.16; Ru(s) -1.07 2.06 0.09; Ru(s) 1.39 -1.39 0.07; Ru(s) 3.97 0.41 0.10; Ru(s) -0.97 -3.06 0.21; Ru(s) -3.50 0.42 0.05"}, "doubts": ["Some of these results are doubtful; see the notes after them."], "notes_on_the_results": {"doubts": ["In DFT 1 of its 4 starts didn't stay whole, and the lowest of those became Ru(Me-amd)2(CO)* + CO*, so this minimum may be a high and short-lived one, whose energy is no guide to how strongly the face binds it."]}, "run_times": ["a search for a fragment's poses with the learned potential PET-MAD (147 atoms): 2,338 s on 16 vCPUs (Intel Xeon).", "relaxations with a learned potential, and not DFT (147 atoms): 56 s on one shared H100.", "rev-vdW-DF2 relaxation of a slab, 5 runs (112 to 147 atoms): 59 to 660 s each on 16 vCPUs (AMD EPYC, Intel Xeon).", "rev-vdW-DF2 single point on a slab, with a search for lower electronic states, 3 runs (112 to 147 atoms): 43 to 1,403 s each on 16 vCPUs (AMD EPYC, Intel Xeon).", "r²SCAN+rVV10 single point on a slab, with a search for lower electronic states, 2 runs (112 to 147 atoms): 177 to 264 s each on 16 vCPUs (AMD EPYC).", "optB88-vdW single point on a slab, with a search for lower electronic states, 2 runs (112 to 147 atoms): 92 to 302 s each on 16 vCPUs (AMD EPYC, Intel Xeon).", "RPBE single point on a slab, with a search for lower electronic states, 2 runs (112 to 147 atoms): 69 to 102 s each on 16 vCPUs (AMD EPYC, Intel Xeon).", "rev-vdW-DF2 force constants of an adsorbate by finite differences in the DFT code, 6 runs (147 atoms): 818 to 2,486 s each on 16 vCPUs (AMD EPYC, Intel Xeon)."]}